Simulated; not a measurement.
{"formula": "Rb2Mg2BiAs", "space_group": "P4mm", "property": "spin–orbit splittings at the band edges", "method": {"name": "r²SCAN with spin–orbit coupling", "program": "dft", "known_error": "In our tests on 11 semiconductors with no atom heavier than tellurium, r²SCAN's split-off energies were typically 5% under the measured ones (in Carrier and Wei, arXiv:cond-mat/0403409), while its gaps are usually too narrow, and its spin splittings have had only one test against measurement (Sakano et al., arXiv:1205.3005)."}, "notes": ["The bands, and so the gap, were made self-consistent with spin–orbit coupling, with no atom moved.", "Coordinates of k are in the reciprocal axes of the conventional cell.", "The remaining notes are on the crystal's structure and ground state.", "The ground state's two gaps alone don't show whether spin–orbit coupling has inverted the bands.", "Without spin–orbit coupling, the gap in r²SCAN+rVV10 of a compound of Pb, Bi or Po can be far wider than the real one, as it is in PbTe and Bi₂Te₃.", "With spin–orbit coupling a gap in r²SCAN+rVV10 is usually too narrow, unless the bands are inverted, so it needn't be nearer the real one than the gap without."], "caution": "Some of these results are doubtful; see the notes after them.", "values": {"r²SCAN_gap_without_the_coupling_eV": 1.07, "r²SCAN_gap_with_the_coupling_eV": 0.66, "valence_top_at": "Z", "conduction_bottom_at": "near k = (0.01, 0, 0)", "valence_spin_splitting_meV": 0, "valence_spin_splitting_coefficient_α_eV_Å": "under 0.05", "conduction_spin_splitting_meV": 7, "conduction_spin_splitting_coefficient_α_eV_Å": 0.5}, "structure": {"cell": {"a": 4.758, "c": 8.366}, "sites": [["Rb", "1a", 0, 0, 0], ["Rb", "1b", 0.5, 0.5, 0.2849], ["Mg", "2c", 0.5, 0, 0.6624], ["Bi", "1a", 0, 0, 0.4561], ["As", "1b", 0.5, 0.5, 0.8328]], "relaxed_in": "r²SCAN+rVV10", "starting_structure": "a calculated one from the Open Quantum Materials Database"}, "ground_state": {"method": "r²SCAN+rVV10", "program": "dft", "energy_above_hull_meV_per_atom": 25, "magnetic_order": "none"}, "notes_on_the_results": {"notes": ["In so narrow a gap the coupling may have inverted the bands, which this calculation doesn't check.", "Without the coupling, neither edge is a threefold level that lies clear of the other bands, so no split-off energy is given.", "Spins at the valence edge: the band's two branches lie within 1 meV of each other. Near Z they have no splitting that is linear in k, or one with a coefficient under 0.05 eV Å. The fit gives about 0.011, which is too small to be resolved here.", "Spins at the conduction edge: the band's two branches lie 6.8 meV apart. The edge lies 0.007 Å⁻¹ from Γ, where time reversal makes them meet, and 1.8 meV lower than the band there. Near Γ they part by 2αk, with a linear coefficient α of 0.50 eV Å across [0 0 1] and next to nothing along it. The spins circle round the point at right angles to k, in Rashba's pattern. Their component along any one axis makes up at most 50% of their squared length, with each direction of k weighted by its splitting squared. Rashba's pattern makes up 100% of the spins' squared length, with the same weights."]}, "run_times": {"this_property": ["r²SCAN single point, 2 runs (6 atoms): 8 s (75 k-points) and 18 s (192 k-points) on 4 vCPUs (Intel Xeon).", "r²SCAN single point with band energies, 2 runs (6 atoms, 75 k-points): 9 s (bands at 12 k-points) and 21 s (bands at 59 k-points) on 4 vCPUs (Intel Xeon).", "r²SCAN+SOC single point with band energies (6 atoms, 75 k-points, with a search for the band edges over many further k-points): 15 s on 16 vCPUs (Intel Xeon).", "Together these used 7.7 vCPU-minutes."]}}